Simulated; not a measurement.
{"material": "amorphous SiO₂/largely crystalline HfO₂ with an oxide layer of 75% Ho and 25% Ce", "family": "dipole layers between amorphous silica and largely crystalline hafnia", "design": {"dopant": "Ho", "codopant": "Ce", "share": 25}, "added_cations_1e14_per_cm2": {"Ce": 1.81, "Ho": 5.44}, "method": "Learned potentials made this structure. NEP89 quenched the two films, and PET-MAD relaxed them, and then, with every mass set to 25 u, melted the middle of the stack at 5000 K, held it at 3200 K for 4.5 ps, cooled it to 1400 K in 9 ps and then to 100 K, and relaxed it. r²SCAN in our DFT code at 500 eV (PAW, Γ point, dipole correction) then relaxed it for up to 12 steps, towards 0.12 eV/Å. Atoms tagged 0 stayed where the potentials put them, and those tagged 2 moved as one body. The undoped stacks' and crystalline oxides' values were calculated beforehand in our DFT code, with the same PAW files. A threshold shift is the vacuum step of a blank, which is the same stack with a layer of HfO₂, less this stack's. The learned potential is poor for open 4f shells, so it melted Y in place of Ho, and only the DFT relaxation tells the two apart. There Ho is trivalent, with its 4f electrons held in the core, so their levels are left out of the gap.", "check_against_measurements": "This method missed its check: for six elements, differences between mean shifts were 0.32 V off, where 0.25 was allowed and predicting no change gives 0.44. That supports a large change's direction, and not its size. The other quantities are unchecked. No measured shift was compared for Ce. No measured shift was compared for Ho.", "limits": "There is no silicon channel, gate metal or fixed charge, and the layer was put at the interface by hand. The potentials have no explicit long-range electrostatics. PET-MAD's energies favour large dipoles more than r²SCAN's do, so it probably exaggerates differences between layers. The slab's free faces can set its gap. The melt's height is fixed by an assumed volume for each oxide, which the added thickness mostly repeats.", "note": "This is one small glass. Its step scatters from glass to glass by 0.6 to 1.2 V, depending on the layer, so only the mean of many is a prediction. A state's shares are as our DFT code divides it among the atoms, and another division would give other shares.", "caution": "Some of these results are doubtful; see the notes after them.", "zero_of_the_shifts": "The blank only adds HfO₂ to HfO₂, which should shift nothing, yet its vacuum step lies 0.26 ± 0.05 V from that of the stack with no layer, for an unknown cause. So the zero of these shifts is unsure by about that much, and those from the blank were mostly more negative than the measured ones.", "threshold_shift_of_all_cells_V": {"mean": -0.411, "standard_error": 0.067, "cells": 126, "mean_from_the_stack_with_no_layer": -0.133}, "r2SCAN": {"vacuum_step_hafnia_less_silica_eV": -2.482, "slab_gap_eV": 1.449, "highest_filled_state_shares": {"O": 0.95, "Si": 0.04, "Hf": 0.0, "Ho": 0.01, "Ce": 0.0}, "lowest_empty_state_shares": {"O": 0.05, "Si": 0.0, "Hf": 0.0, "Ho": 0.0, "Ce": 0.95}, "threshold_shift_V": 0.479, "largest_force_left_eV_per_angstrom": 0.098, "dopants": {"Ce": {"effective_coordination_number": 5.95, "oxygen_bond_angstrom": 2.291, "share_of_its_oxygens_on_Si": 0.17, "share_of_its_oxygens_on_Hf": 0.83}, "Ho": {"effective_coordination_number": 5.03, "oxygen_bond_angstrom": 2.252, "share_of_its_oxygens_on_Si": 0.69, "share_of_its_oxygens_on_Hf": 0.45}}, "Si_O_Si_bridges": 37, "oxygens_on_one_Si": 22, "O_O_bonds": 0}, "structure_from_the_learned_potentials": {"cell_angstrom": [10.5, 10.5, 30.0], "elements": "O O Si O Si Si Si O O O O Si O O O O O O O Si O Si O Si O Si Si O O Si O Si O O O O O Si O O Si O Si Si O O Si O O O O Si Si O O O Si O Si O O O O O O O O Si O Si Si O Hf O O Hf O Hf O O Hf O Hf O O O O O Hf Hf O O Hf O O O O Hf O O Hf O O O O O O O Hf Hf O O O O Hf O Hf O Hf Hf O O Hf Hf Hf O O Hf O O Hf O Hf O O O O Hf O Hf O O O O O O O O Ho Ce O O Ce O Ho O O O Ho Ho Ho O O Ho O", "tags": "011100011011011010010101011011011011110001000101111110110001100010011101221111111222212112211211212112111122122121222221122211212222211122112121111111111111111111111", "positions_angstrom": [[1.367, 3.552, 9.263], [10.256, 3.348, 11.305], [6.873, 4.891, 9.817], [6.131, 4.634, 15.738], [2.68, 0.043, 7.468], [1.785, 3.06, 7.767], [7.221, 2.867, 6.152], [3.779, 8.57, 10.984], [1.226, 0.537, 11.293], [1.906, 1.447, 7.7], [5.864, 4.252, 12.961], [3.987, 9.506, 12.395], [5.672, 4.278, 8.855], [9.678, 0.778, 14.406], [7.389, 8.648, 11.404], [3.459, 10.0, 8.814], [1.435, 3.253, 17.331], [0.466, 3.497, 6.842], [2.461, 7.602, 8.794], [3.032, 1.532, 15.004], [6.526, 1.433, 5.751], [1.112, 5.595, 20.062], [8.234, 2.994, 7.504], [7.608, 10.156, 10.754], [9.153, 5.465, 6.774], [6.836, 8.372, 12.869], [8.724, 2.037, 14.498], [6.089, 9.77, 6.985], [6.696, 0.75, 11.461], [5.409, 5.666, 12.324], [8.081, 5.749, 9.093], [0.121, 9.88, 11.023], [3.927, 6.134, 12.582], [5.876, 3.805, 6.365], [4.57, 1.229, 14.654], [9.169, 0.064, 10.908], [5.981, 5.822, 10.802], [1.243, 3.857, 10.851], [10.291, 7.312, 8.087], [7.688, 7.738, 7.563], [4.943, 3.433, 7.676], [2.029, 1.292, 13.736], [8.811, 6.591, 7.895], [9.366, 3.856, 6.622], [3.839, 0.305, 6.32], [2.841, 8.988, 13.334], [5.399, 0.698, 6.717], [1.434, 5.39, 11.172], [2.36, 2.863, 11.6], [7.933, 8.771, 13.988], [3.824, 0.619, 11.979], [2.496, 4.098, 16.447], [8.844, 3.847, 11.896], [5.242, 8.067, 8.775], [7.678, 3.794, 10.728], [2.938, 3.182, 15.22], [3.756, 8.474, 9.346], [8.5, 3.417, 5.233], [6.584, 8.789, 8.152], [6.418, 6.808, 13.128], [0.997, 7.044, 14.187], [1.533, 9.385, 7.172], [3.312, 3.668, 7.465], [7.314, 9.8, 9.201], [8.374, 2.707, 13.029], [0.505, 9.265, 9.564], [5.182, 1.82, 7.907], [2.314, 1.339, 12.138], [8.883, 5.208, 12.73], [1.741, 6.936, 15.588], [1.046, 8.33, 8.351], [0.185, 8.813, 12.239], [8.369, 9.572, 23.233], [4.871, 0.508, 24.76], [3.76, 4.526, 17.357], [2.946, 9.144, 17.148], [0.733, 4.287, 20.958], [5.1, 6.123, 16.532], [8.161, 3.902, 20.981], [4.643, 9.361, 21.029], [10.302, 8.848, 20.611], [10.117, 5.44, 22.952], [1.365, 4.321, 23.237], [3.119, 0.184, 22.949], [3.118, 5.432, 22.942], [8.061, 1.404, 20.128], [10.119, 0.19, 22.94], [1.215, 8.308, 16.343], [1.103, 1.357, 18.091], [6.619, 6.908, 24.334], [1.367, 0.506, 24.761], [2.11, 2.103, 19.932], [6.606, 8.389, 20.569], [1.364, 2.948, 24.711], [5.929, 6.157, 18.285], [9.974, 2.856, 18.65], [4.864, 2.95, 24.715], [10.01, 4.483, 17.254], [3.117, 2.906, 22.755], [10.14, 0.526, 17.201], [6.475, 2.373, 20.743], [8.366, 5.76, 24.767], [2.773, 5.524, 19.977], [1.64, 9.564, 21.17], [6.053, 3.357, 18.981], [1.066, 7.11, 20.697], [10.118, 8.163, 22.754], [6.618, 8.161, 22.75], [6.691, 5.259, 19.902], [10.119, 6.91, 24.339], [4.868, 5.759, 24.756], [8.176, 4.746, 18.116], [10.119, 2.914, 22.753], [8.386, 9.354, 21.162], [3.119, 6.905, 24.33], [3.118, 8.158, 22.746], [10.12, 1.656, 24.335], [6.62, 0.189, 22.943], [6.619, 1.654, 24.338], [3.072, 0.427, 20.544], [2.521, 10.429, 18.695], [8.37, 0.507, 24.761], [1.368, 9.572, 23.232], [3.119, 1.655, 24.339], [9.799, 2.543, 20.538], [4.775, 9.425, 16.578], [8.368, 8.202, 24.707], [3.363, 7.469, 20.6], [4.868, 8.2, 24.704], [8.37, 2.948, 24.709], [4.868, 4.317, 23.236], [6.619, 5.436, 22.945], [8.369, 4.324, 23.239], [8.473, 9.194, 16.57], [7.164, 1.615, 14.87], [9.001, 3.251, 15.65], [1.37, 8.2, 24.705], [4.87, 9.571, 23.233], [4.709, 1.545, 20.471], [8.674, 10.476, 18.424], [1.37, 5.759, 24.763], [9.722, 8.606, 18.791], [6.613, 2.91, 22.758], [7.022, 9.06, 18.77], [7.183, 0.919, 17.436], [3.352, 7.086, 15.911], [10.362, 0.517, 19.848], [5.225, 4.206, 21.101], [7.008, 3.04, 16.964], [8.188, 7.268, 17.677], [5.474, 9.284, 13.092], [1.468, 5.356, 16.105], [6.58, 9.937, 15.79], [3.31, 8.009, 18.752], [10.158, 9.192, 14.432], [7.872, 6.843, 20.142], [2.428, 0.734, 16.328], [6.63, 7.283, 15.967], [5.911, 2.047, 12.975], [2.018, 7.121, 12.259], [3.743, 3.608, 19.544], [0.318, 5.624, 18.67], [9.273, 6.085, 16.138], [7.781, 5.594, 14.496], [5.26, 6.799, 20.678]]}, "structure_after_r2SCAN": {"cell_angstrom": [10.5, 10.5, 30.0], "elements": "O O Si O Si Si Si O O O O Si O O O O O O O Si O Si O Si O Si Si O O Si O Si O O O O O Si O O Si O Si Si O O Si O O O O Si Si O O O Si O Si O O O O O O O O Si O Si Si O Hf O O Hf O Hf O O Hf O Hf O O O O O Hf Hf O O Hf O O O O Hf O O Hf O O O O O O O Hf Hf O O O O Hf O Hf O Hf Hf O O Hf Hf Hf O O Hf O O Hf O Hf O O O O Hf O Hf O O O O O O O O Ho Ce O O Ce O Ho O O O Ho Ho Ho O O Ho O", "tags": "011100011011011010010101011011011011110001000101111110110001100010011101221111111222212112211211212112111122122121222221122211212222211122112121111111111111111111111", "positions_angstrom": [[1.367, 3.552, 9.263], [10.242, 3.256, 11.314], [6.884, 4.87, 9.787], [5.921, 4.319, 15.641], [2.68, 0.043, 7.468], [1.785, 3.06, 7.767], [7.221, 2.867, 6.152], [3.747, 8.533, 10.983], [1.197, 0.504, 11.254], [1.906, 1.447, 7.7], [5.81, 4.165, 12.887], [3.938, 9.428, 12.402], [5.672, 4.278, 8.855], [9.586, 0.581, 14.252], [7.348, 8.569, 11.348], [3.459, 10.0, 8.814], [1.238, 2.97, 17.179], [0.466, 3.497, 6.842], [2.461, 7.602, 8.794], [2.954, 1.333, 14.965], [6.526, 1.433, 5.751], [0.865, 5.239, 19.927], [8.234, 2.994, 7.504], [7.582, 10.102, 10.756], [9.153, 5.465, 6.774], [6.783, 8.241, 12.795], [8.61, 1.817, 14.36], [6.089, 9.77, 6.985], [6.641, 0.661, 11.478], [5.344, 5.583, 12.241], [8.081, 5.749, 9.093], [0.094, 9.845, 11.022], [3.864, 6.049, 12.502], [5.876, 3.805, 6.365], [4.502, 1.014, 14.654], [9.134, 0.012, 10.943], [5.965, 5.787, 10.759], [1.215, 3.8, 10.852], [10.291, 7.312, 8.087], [7.688, 7.738, 7.563], [4.943, 3.433, 7.676], [1.957, 1.158, 13.693], [8.811, 6.591, 7.895], [9.366, 3.856, 6.622], [3.839, 0.305, 6.32], [2.815, 8.884, 13.351], [5.399, 0.698, 6.717], [1.372, 5.334, 11.169], [2.343, 2.816, 11.607], [7.855, 8.636, 13.928], [3.79, 0.551, 11.989], [2.302, 3.87, 16.36], [8.805, 3.756, 11.847], [5.242, 8.067, 8.775], [7.673, 3.735, 10.656], [2.88, 2.982, 15.169], [3.756, 8.474, 9.346], [8.5, 3.417, 5.233], [6.584, 8.789, 8.152], [6.359, 6.69, 13.061], [0.888, 6.82, 14.017], [1.533, 9.385, 7.172], [3.312, 3.668, 7.465], [7.314, 9.8, 9.201], [8.271, 2.609, 12.954], [0.505, 9.265, 9.564], [5.182, 1.82, 7.907], [2.276, 1.284, 12.113], [8.805, 5.107, 12.691], [1.559, 6.681, 15.442], [1.046, 8.33, 8.351], [0.172, 8.757, 12.217], [8.084, 9.161, 23.065], [4.586, 0.097, 24.592], [3.526, 4.312, 17.315], [2.768, 8.84, 17.012], [0.46, 3.929, 20.808], [4.913, 5.833, 16.399], [7.878, 3.545, 20.831], [4.367, 8.993, 20.874], [10.033, 8.495, 20.452], [9.831, 5.029, 22.784], [1.079, 3.91, 23.069], [2.834, -0.227, 22.781], [2.832, 5.02, 22.774], [7.792, 1.074, 19.922], [9.834, -0.222, 22.773], [1.017, 8.05, 16.191], [0.904, 1.052, 17.919], [6.333, 6.496, 24.166], [1.081, 0.095, 24.594], [1.865, 1.769, 19.775], [6.345, 8.045, 20.396], [1.079, 2.537, 24.544], [5.771, 5.893, 18.128], [9.755, 2.521, 18.473], [4.578, 2.539, 24.547], [9.81, 4.181, 17.091], [2.831, 2.495, 22.587], [9.958, 0.184, 17.048], [6.205, 2.033, 20.547], [8.08, 5.349, 24.6], [2.522, 5.15, 19.865], [1.38, 9.196, 21.004], [5.798, 3.064, 18.807], [0.81, 6.752, 20.559], [9.832, 7.752, 22.587], [6.332, 7.75, 22.583], [6.416, 4.948, 19.781], [9.833, 6.499, 24.172], [4.583, 5.347, 24.589], [7.974, 4.419, 17.951], [9.834, 2.502, 22.586], [8.113, 9.006, 21.004], [2.833, 6.494, 24.162], [2.833, 7.746, 22.578], [9.834, 1.245, 24.167], [6.334, -0.222, 22.776], [6.334, 1.243, 24.171], [2.804, 0.094, 20.401], [2.261, 10.074, 18.567], [8.084, 0.096, 24.593], [1.082, 9.16, 23.065], [2.833, 1.244, 24.172], [9.534, 2.192, 20.352], [4.599, 9.13, 16.485], [8.082, 7.791, 24.539], [3.092, 7.117, 20.435], [4.582, 7.788, 24.536], [8.085, 2.537, 24.541], [4.582, 3.906, 23.068], [6.334, 5.025, 22.777], [8.083, 3.912, 23.071], [8.214, 8.93, 16.461], [7.048, 1.39, 14.704], [8.854, 2.975, 15.56], [1.085, 7.789, 24.538], [4.584, 9.16, 23.065], [4.452, 1.196, 20.246], [8.449, 10.161, 18.26], [1.085, 5.348, 24.595], [9.479, 8.268, 18.642], [6.328, 2.498, 22.59], [6.791, 8.757, 18.633], [6.976, 0.657, 17.267], [3.164, 6.821, 15.79], [10.104, 0.186, 19.708], [4.94, 3.823, 20.942], [6.847, 2.785, 16.847], [7.951, 6.954, 17.509], [5.439, 9.175, 13.07], [1.272, 5.104, 15.965], [6.368, 9.748, 15.624], [3.084, 7.66, 18.592], [10.013, 8.992, 14.345], [7.622, 6.505, 20.01], [2.312, 0.515, 16.253], [6.438, 6.959, 15.788], [5.795, 1.941, 12.918], [1.976, 7.061, 12.183], [3.498, 3.261, 19.376], [0.106, 5.299, 18.524], [9.058, 5.795, 16.003], [7.562, 5.311, 14.379], [4.993, 6.432, 20.508]]}, "notes_on_the_results": {"known_limit": "Where our DFT code holds a lanthanide's 4f shell in the core, it uses pslibrary's PAW files with an added f projector. That projector was set by agreement with VASP, so a repeat in VASP isn't wholly independent. "}, "run_times": ["melt and quench of 2 cells with the learned potential PET-MAD, 64 runs (165 atoms): 2,097 to 5,542 s each on 4 vCPUs (AMD EPYC, Intel Xeon).", "r²SCAN relaxation in our DFT code, 128 runs (165 atoms): 341 to 6,477 s each on 16 vCPUs (AMD EPYC, Intel Xeon).", "HSE06 single point in our DFT code, 4 runs (165 atoms): 601 to 777 s each on 16 vCPUs (AMD EPYC)."]}